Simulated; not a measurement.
{"series": "Splitting the dimer of MCl2Br, in the gas", "what_changes": "the central atom, M", "about": "These values are gathered from the members' own records, and the series may have further members that aren't given here. A pair of members is compared in the methods that have both. The methods disagree on it if two put it in opposite orders, each by more than any stated margin, and it's otherwise too close to tell if one is within that margin. Signs are counted likewise. A percentage is null where the mean size is within the margin. Agreement between methods doesn't show that they're right.", "quantities": [{"quantity": "the reaction's enthalpy at 298 K, in kJ/mol", "methods_and_checks": ["Single points, in Gaussian bases, on PBE0-D3(BJ) structures, with shared vibrational and spin–orbit terms. CCSD(T) is in a triple-zeta basis, with MP2's correction to quadruple zeta. A member may never have been made. The check that follows covers only the members that are marked as within it. On 20 measured enthalpies of splitting dimers (halides of Li, Na, K, Al, Ga, In, Sn and Fe, and Al2Me6), ωB97M-V is off by a mean of 5 kJ/mol (3.1%), and passes the marks that were set beforehand."], "members": [{"member": "BCl2Br", "note": "The lowest dimer found is a loose pair, with no bonded bridge.", "ωB97M-V": 10.0, "PBE0-D3(BJ)": 9.6, "r²SCAN-D4": 7.7, "ωB97M(2)": 8.5, "CCSD(T)": 9.3}, {"member": "AlCl2Br", "note": "It's within the check. The dimer is bridged by 2 Cl.", "ωB97M-V": 126.9, "PBE0-D3(BJ)": 132.0, "r²SCAN-D4": 126.4, "ωB97M(2)": 124.6, "CCSD(T)": 124.7}, {"member": "GaCl2Br", "note": "It's within the check. The dimer is bridged by 2 Cl.", "ωB97M-V": 92.1, "PBE0-D3(BJ)": 93.9, "r²SCAN-D4": 94.4, "ωB97M(2)": 93.8, "CCSD(T)": 93.0}, {"member": "InCl2Br", "note": "It's within the check. The dimer is bridged by 2 Cl.", "ωB97M-V": 123.5, "PBE0-D3(BJ)": 120.2, "r²SCAN-D4": 124.4, "ωB97M(2)": 126.4, "CCSD(T)": 124.3}], "agreement": {"margin": 4.0, "all methods": {"on_each_member's_sign": {"agree": 4, "disagree": 0}, "on_each_pair's_order": {"agree": 5, "disagree": 0, "too_close_to_tell": 1}}, "PBE0-D3(BJ) against ωB97M-V": {"on_each_member's_sign": {"agree": 4, "disagree": 0}, "on_each_pair's_order": {"agree": 5, "disagree": 0, "too_close_to_tell": 1}, "mean_difference": 0.8, "mean_absolute_difference_as_percent_of_the_mean_size": 3.0, "mean_absolute_difference_in_changes_between_members_as_percent_of_their_mean_size": 7.2}, "r²SCAN-D4 against ωB97M-V": {"on_each_member's_sign": {"agree": 4, "disagree": 0}, "on_each_pair's_order": {"agree": 5, "disagree": 0, "too_close_to_tell": 1}, "mean_difference": 0.1, "mean_absolute_difference_as_percent_of_the_mean_size": 1.7, "mean_absolute_difference_in_changes_between_members_as_percent_of_their_mean_size": 4.0}, "ωB97M(2) against ωB97M-V": {"on_each_member's_sign": {"agree": 4, "disagree": 0}, "on_each_pair's_order": {"agree": 5, "disagree": 0, "too_close_to_tell": 1}, "mean_difference": 0.2, "mean_absolute_difference_as_percent_of_the_mean_size": 2.4, "mean_absolute_difference_in_changes_between_members_as_percent_of_their_mean_size": 4.9}, "CCSD(T) against ωB97M-V": {"on_each_member's_sign": {"agree": 4, "disagree": 0}, "on_each_pair's_order": {"agree": 5, "disagree": 0, "too_close_to_tell": 1}, "mean_difference": -0.3, "mean_absolute_difference_as_percent_of_the_mean_size": 1.3, "mean_absolute_difference_in_changes_between_members_as_percent_of_their_mean_size": 2.8}}}]}